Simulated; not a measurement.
{"formula": "RbBiClF3", "space_group": "C2/m", "property": "refractive index and optical absorption", "method": {"name": "r²SCAN by independent particles, moved to HSE06's gap, without excitons, local fields, phonons or spin–orbit coupling", "program": "dft", "known_error": "In our tests on 54 crystals with direct gaps over 1.2 eV, it missed the refractive index measured below the gap by 3% on average, while Abbe numbers were about a quarter too high, and absorption near the edge was often only half the measured."}, "notes": ["If p, d or f levels of Bi form a band edge, spin–orbit coupling mixes them, which can brighten a weak or forbidden transition, though not one that parity forbids, and can shrink the spread between polarisations.", "The onsets share the error of HSE06's gap. In our tests on 56 compounds of Tl, Pb or Bi, HSE06 without spin–orbit coupling missed the measured gap by 0.5 eV on average, and was usually too wide.", "Coordinates of k are in the reciprocal axes of the conventional cell.", "The remaining notes are on the crystal's structure and ground state.", "Without spin–orbit coupling, the gap in r²SCAN of a compound of Pb, Bi or Po can be far wider than the real one, as it is in PbTe and Bi₂Te₃.", "With spin–orbit coupling a gap in r²SCAN is usually too narrow, so it needn't be nearer the real one than the gap without."], "caution": "Some of these results are doubtful; see the notes after them.", "values": {"refractive_index_at_long_wavelengths": 1.65, "electronic_permittivity": 2.73, "refractive_index_at_589_nm": 1.68, "refractive_index_at_589_nm_by_polarisation": {"at 20° from c": 1.65, "along b": 1.67, "at 34° from a": 1.72}, "birefringence_at_long_wavelengths": 0.063, "birefringence_at_589_nm": 0.07, "abbe_number": 33, "onset_of_direct_absorption_at_1_per_μm_eV": 5.72, "onset_above_band_gap_eV": 0.41, "onset_of_direct_absorption_at_10_per_μm_eV": 5.82, "direct_absorption_at_589_nm_per_μm": 0, "efficiency_of_an_ideal_solar_cell_0.5_μm_thick_by_direct_absorption_percent": 0.0}, "structure": {"cell": {"a": 14.648, "b": 4.313, "c": 9.204, "beta": 103.71}, "sites": [["Rb", "4i", 0.1153, 0, 0.4069], ["Bi", "4i", 0.3541, 0, 0.1923], ["Cl", "4i", 0.1534, 0, 0.0673], ["F", "4i", 0.1303, 0, 0.7266], ["F", "4i", 0.3083, 0, 0.393], ["F", "4i", 0.4957, 0, 0.3178]], "relaxed_in": "r²SCAN", "starting_structure": "a calculated one from the Alexandria database"}, "ground_state": {"method": "r²SCAN", "program": "dft", "energy_above_hull_meV_per_atom": 37, "magnetic_order": "none"}, "notes_on_the_results": {"notes": ["Every transition is moved up by 0.71 eV, which makes the least direct gap 5.58 eV, as in HSE06. The band gap in HSE06 is 5.31 eV, and without phonons nothing is absorbed between the two.", "The transition across r²SCAN's least direct gap, at the zone-boundary point k = (1, 0, −0.5), is forbidden or nearly so: its Kane energy 2|p|²/m is under 0.01 eV. The first transition at that point whose mean Kane energy is 1 eV or more lies 0.67 eV higher.", "Some polarisation reaches 1 per μm at 5.69 eV, and at 5.78 eV all of them do, a spread of 0.09 eV. The first polarisation lies nearly perpendicular to the bc plane and the last nearly perpendicular to the ab plane, 71° apart.", "Up to 13 eV, the mean ε₂, smoothed by 0.1 eV, has peaks of 1.6 at 6.0 eV, 5.1 at 6.9 eV, 3.0 at 8.0 eV and 2.2 at 9.8 eV.", "Spin–orbit coupling, which is left out, narrows the least direct gap by 0.80 eV, and may move the onsets by as much.", "The remaining notes are on the crystal's structure and ground state.", "The crystal's relaxation began in space group P-1 with 12 atoms in the primitive cell, and ended within 0.03 Å of the higher symmetry of space group C2/m."]}, "run_times": {"this_property": ["HSE06 single point with band energies (12 atoms, 24 k-points, bands at 7 k-points): 24 s on 16 vCPUs (Intel Xeon).", "r²SCAN single point with independent-particle optics (12 atoms, 80 k-points, 40-point k-mesh for the optics, 105 bands, k·p interpolation between the k-points): 1.9 min on 4 vCPUs (Intel Xeon).", "r²SCAN single point with independent-particle optics (12 atoms, 80 k-points, 1 k-point for the optics, 31 empty bands): 41 s on 4 vCPUs (Intel Xeon).", "Together these used 17 vCPU-minutes."]}}